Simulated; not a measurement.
{"formula": "Ni2Sb3Te", "space_group": "Pm", "property": "Mössbauer parameters", "of": {"nucleus": "121Sb"}, "method": {"name": "r²SCAN", "program": "dft", "known_error": "In our tests its isomer shifts missed 16 measured ones by 0.5 mm/s on average, and its quadrupole couplings missed 83 measured ones of various elements, three of them Sb's, by 10% in the median."}, "notes": ["The parameters are for atoms at rest. Velocities are for the γ ray of 37.13 keV. The coupling is eQVzz, for the ground level's tabulated quadrupole moment Q of −543 mb (Stone, IAEA, INDC(NDS)-0833, 2021). A site's number counts its element's sites in the structure's order.", "The isomer shift is against InSb, from the density at the nucleus by a straight line that is fitted to the measured shifts of 16 sites. In our tests that line put InSb itself at +0.47 mm/s, and not at zero. How well it ranks similar crystals hasn't been tested.", "Spin–orbit coupling is left out, which can move the gradients at and beside Sb and Te. In our tests it moved some heavy elements' by next to nothing, and Bi's in Bi₂Se₃ by over half."], "structure": {"cell": {"a": 5.267, "b": 3.908, "c": 6.283, "beta": 90.09}, "sites": [["Ni", "1a", 0, 0, 0], ["Ni", "1b", 0.5004, 0.5, 0.4998], ["Sb", "1a", 0.2212, 0, 0.6369], ["Sb", "1a", 0.7804, 0, 0.3649], ["Sb", "1b", 0.7269, 0.5, 0.8564], ["Te", "1b", 0.2822, 0.5, 0.1372]], "relaxed_in": "r²SCAN", "starting_structure": "a calculated one from the Open Quantum Materials Database"}, "values": {"sites": {"Sb1": {"isomer_shift_mm_per_s": -1.02, "quadrupole_coupling_mm_per_s": -3.74, "Vzz_1e21_V_per_m2": 8.54, "asymmetry": 0.21, "Vzz_axis": "at 89° to its shortest bond (to Ni)"}, "Sb2": {"isomer_shift_mm_per_s": -1.15, "quadrupole_coupling_mm_per_s": -3.77, "Vzz_1e21_V_per_m2": 8.61, "asymmetry": 0.05, "Vzz_axis": "at 83° to its shortest bond (to Ni)"}, "Sb3": {"isomer_shift_mm_per_s": -1.74, "quadrupole_coupling_mm_per_s": -10.46, "Vzz_1e21_V_per_m2": 23.9, "asymmetry": 0.03, "Vzz_axis": "at 81° to its shortest bond (to Ni)"}}, "mean_isomer_shift_mm_per_s": -1.3}, "ground_state": {"method": "r²SCAN", "program": "dft", "energy_above_hull_meV_per_atom": 13, "magnetic_order": "none"}, "notes_on_the_results": {"notes": ["By Löwdin's projections, Sb1's valence shell holds 1.77 s and 3.39 p electrons, of which the p orbital along the axis of Vzz holds 1.03 electrons, and the two across it 1.18 each on average; Sb2's valence shell holds 1.77 s and 3.37 p electrons, of which the p orbital along the axis of Vzz holds 1.03 electrons, and the two across it 1.17 each on average; Sb3's valence shell holds 1.80 s and 3.25 p electrons, of which the p orbital along the axis of Vzz holds 0.92 electrons, and the two across it 1.16 each on average. These counts move charge from anions to cations, so they compare only between sites with like neighbours, and to about 0.03 electron. In our tests such counts followed large changes of a gradient, but not always those of about 10%. In a few test crystals an s electron was worth about −19 mm/s of shift, and a p electron +1."]}, "run_times": {"this_property": ["r²SCAN single point with electric field gradients, 2 runs (6 atoms): 23 s (1,344 k-points) and 54 s (2,970 k-points) on 16 vCPUs (AMD EPYC).", "r²SCAN single point (6 atoms, 672 k-points): 73 s on 4 vCPUs (AMD EPYC).", "Together these used 25 vCPU-minutes."]}}